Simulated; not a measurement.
{"formula": "Bi2O2Se", "space_group": "C2/c", "property": "lattice thermal conductivity", "of": {"temperature_K": 600}, "method": {"name": "the phonons' Boltzmann equation with three-phonon, four-phonon and isotope scattering, and wave-like tunnelling between branches, on forces from r²SCAN+rVV10", "program": "The DFT code, phono3py 4.13 and FourPhonon 1.3, with our own scripts for the force constants", "known_error": "In our tests near 300 K, some in PBEsol, crystals that were too anharmonic for this method or had imaginary modes came out at 0.3 to 4 times the measured value."}, "notes": ["The crystal is taken as perfectly ordered, and any mixing of its elements on one kind of site, as in a solid solution, would usually lower the conductivity, and greatly if their masses differ widely.", "Wavevectors q are in the reciprocal axes of the conventional cell.", "The vibrations are calculated without spin–orbit coupling, which can shift them with such heavy atoms.", "The remaining notes are on the crystal's structure and ground state.", "Without spin–orbit coupling, the gap in r²SCAN+rVV10 of a compound of Pb, Bi or Po can be far wider than the real one, as it is in PbTe and Bi₂Te₃.", "With spin–orbit coupling a gap in r²SCAN+rVV10 is usually too narrow, so it needn't be nearer the real one than the gap without."], "caution": "Some of these results are doubtful; see the notes after them.", "values": {"conductivity_W_per_m_K": null}, "structure": {"cell": {"a": 9.985, "b": 6.789, "c": 6.963, "beta": 123.51}, "sites": [["Bi", "8f", 0.1355, 0.1845, 0.1679], ["O", "8f", 0.1146, 0.0965, 0.4808], ["Se", "4e", 0, 0.576, 0.25]], "relaxed_in": "r²SCAN+rVV10", "starting_structure": "a calculated one from the Alexandria database"}, "ground_state": {"method": "r²SCAN+rVV10", "program": "dft", "energy_above_hull_meV_per_atom": 127, "magnetic_order": "none"}, "notes_on_the_results": {"notes": ["The conductivity isn't settled, since at 600 K the calculated widths of its phonons are on average 16.7% of their frequencies, counting none as over 100%, and we trust this perturbation theory only up to 8%. The fitted force constants give no imaginary phonon.", "Much of the heat would pass by tunnelling between modes, which this method overestimates in a crystal of weakly bound layers, chains or molecules. The solution itself came to 0.77 W/(m K), as a mean over directions. That and the figures below may be far off, and count as no values. In our tests, crystals that were too anharmonic mostly came out at 0.4 to 0.9 times their measured conductivities, but CuI at 4 times. The force constants were fitted to the forces in 142 randomly displaced supercells, with Born charges found by perturbation theory with r²SCAN.", "By direction, the solution came to 0.70 W/(m K) along a, 0.62 along b and 1.04 along c, and its principal values are 0.62, 0.63 and 1.06. The lowest lies along b. The lowest isn't settled, since much of it is tunnelling between modes, which this method overestimates across weakly bound layers or chains.", "The heat capacity is 2.05 MJ/(m³ K). In displacements as large as classical thermal motion's, the cubic forces are 25% of the harmonic ones. The strongest bonds set that figure, which says little of a loosely held atom. Over all the modes, most of which carry little heat, the phonons' widths are on average 16.7% of their frequencies. Four-phonon collisions make 23% of the scattering of those that carry the heat.", "Half of the heat is carried by phonons below 41 cm⁻¹, and nine tenths below 225, in a spectrum that reaches 536. Half is carried by free paths of over 1.2 nm, in modes that hold 3.9% of the heat capacity. Half is carried by phonons that are faster than 1.4 km/s, and half by those that live longer than 1.1 ps. These medians follow whichever modes still carry the heat, so more scattering can raise them.", "By frequency, in steps of 50 cm⁻¹ from zero, the shares of the heat are 56, 18, 12, 2, 2, 2, 2 and 1%, with 5% above 400. By branch, counted from the lowest at each wavevector, the first 6 carry 15, 22, 18, 3, 3 and 3%, and the other 24 together 34%.", "These are the 8 modes with the largest shares of the heat on this mesh of 810 wavevectors, each with its number of equivalent wavevectors, its frequency, speed and lifetime, and their joint share: branch 3 at q = (0, 0, 1/9), ×2, 22 cm⁻¹, 3.6 km/s, 7.3 ps, 2.5%; branch 3 at q = (1/5, 0, −1/9), ×2, 20 cm⁻¹, 3.2 km/s, 6.1 ps, 1.8%; branch 2 at q = (0, 0, 1/9), ×2, 12 cm⁻¹, 1.9 km/s, 18 ps, 1.8%; branch 2 at q = (1/5, 0, −1/9), ×2, 13 cm⁻¹, 1.9 km/s, 14 ps, 1.5%; branch 2 at q = (1/5, 1/9, −1/9), ×4, 16 cm⁻¹, 1.9 km/s, 9.0 ps, 1.4%; branch 3 at q = (0, 1/9, 0), ×2, 18 cm⁻¹, 3.1 km/s, 5.8 ps, 1.3%; branch 3 at q = (1/5, 0, 0), ×2, 23 cm⁻¹, 2.6 km/s, 6.2 ps, 1.2%; branch 3 at q = (1/5, 1/9, −1/9), ×4, 27 cm⁻¹, 3.0 km/s, 2.9 ps, 1.2%. The modes nearest Γ also stand for the longer waves that the mesh misses, so their shares, and those of the lowest frequencies, depend on the mesh. The four-phonon rates are sampled at random, so the lifetime and share of a mode that is scattered mostly that way can be far off.", "It would be 15% higher without four-phonon scattering, the same with one isotope of each element, and the same by relaxation times, which treat every collision as resisting the flow. Tunnelling between modes gives 53% of it, or 0.41 W/(m K), which is left out of the shares of the heat above. Our own correction for the longest sound waves, which phono3py's mesh samples poorly, gives 4% of the conductivity. In grains of 100 nm, whose walls scatter every phonon, it is 0.75 W/(m K), or 97% as much. Of the heat in those grains, tunnelling aside, half is carried below 44 cm⁻¹ and nine tenths below 269, and the lowest three branches carry 54%. Tunnelling isn't calculated again for the mean values without four-phonon scattering, with one isotope of each element and in grains, but is held at 0.41 W/(m K).", "By the fitted force constants, the lowest optical mode at Γ is 52 cm⁻¹, with 79% of its kinetic energy on Bi and 19% on Se; and the lowest mode of the waves that double the cell, at the zone-boundary point q = (1, 0, 0), is 27 cm⁻¹, with 69% of its kinetic energy on Bi and 24% on Se. Under 40 cm⁻¹ the fit can be off by tens of cm⁻¹, and can hide a weak instability.", "At 600 K its phonons are strongly damped. Heat then also shifts their frequencies, which is left out, and can change the value by a third or more.", "A separate calculation of its harmonic spectrum, by frozen waves, found no imaginary mode at its own wavevectors.", "The remaining notes are on the crystal's structure and ground state.", "The crystal lies 127 meV per atom above another structure of this formula, one from the Materials Project in space group I4/mmm."]}, "run_times": {"this_property": ["Drawing of randomly displaced supercells: 1 s on 4 vCPUs (Intel Xeon).", "r²SCAN+rVV10 single point, 144 runs: from 8 s (30 atoms, 12 k-points) to 29 s (50 atoms, 12 k-points) on 16 vCPUs, summing to 36 min.", "r²SCAN+rVV10 single point, 2 runs (30 atoms, 9 k-points): 19 to 21 s each on 4 vCPUs (AMD EPYC).", "r²SCAN DFPT permittivity and Born charges with their ground state (10 atoms, 80 k-points, further k-points of its own for the field's response): 47 s on 16 vCPUs (AMD EPYC).", "phono3py and FourPhonon, phonon Boltzmann transport with three-phonon scattering and randomly sampled four-phonon processes, after a fit of force constants to given forces (10 atoms, 810 three-phonon q-points): 4.1 min on 16 vCPUs (Intel Xeon).", "Together these used 11 vCPU-hours."]}}